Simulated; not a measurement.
{"formula": "Zr2CoIr2CuAl2", "space_group": "P-4m2", "property": "electric field gradients and quadrupole couplings", "method": {"name": "r²SCAN", "program": "dft", "known_error": "These runs use the DFT code's usual PAW data, as the ground state did."}, "notes": ["The gradients are for atoms at rest. Vzz is the tensor's principal value of largest size. A coupling is the size of eQVzz/h, for the isotope's tabulated quadrupole moment Q (Stone, IAEA, INDC(NDS)-0833, 2021). A site's number counts its element's sites in the structure's order.", "Spin–orbit coupling is left out, which can move the gradients at and beside Ir. In our tests it moved some heavy elements' by next to nothing, and Bi's in Bi₂Se₃ by over half.", "The gradients are those of the magnetic state, whose order, uneven filling of the orbitals or slight distortion can give a site a gradient or an asymmetry that the structure's symmetry forbids. Where it makes a site's atoms differ, the largest is given. An NQR line leaves out the hyperfine field of that order, which would split it.", "The remaining notes are on the crystal's structure and ground state.", "r²SCAN puts the magnetic metals Cr, Fe and Co too low in energy beside many of their compounds, so one that has been made can seem unstable, most of all where that element is among its competing phases.", "r²SCAN can give a metal moments that are too large, or that the real one lacks, and can choose the wrong order."], "caution": "Some of these results are doubtful; see the notes after them.", "values": {"sites": {"Zr": {"Vzz_1e21_V_per_m2": -0.95, "asymmetry": 0.94, "isotope": "91Zr", "quadrupole_coupling_size_MHz": 4.06, "highest_NQR_line_MHz": 1.08}, "Co": {"Vzz_1e21_V_per_m2": 0.16, "asymmetry": 0.0, "isotope": "59Co", "quadrupole_coupling_size_MHz": 1.67, "highest_NQR_line_MHz": 0.358}, "Ir1": {"Vzz_1e21_V_per_m2": 3.34, "asymmetry": 0.0, "Vzz_axis": "along c", "isotope": "191Ir", "quadrupole_coupling_size_MHz": 65.9, "highest_NQR_line_MHz": 33.0}, "Ir2": {"Vzz_1e21_V_per_m2": -3.98, "asymmetry": 0.0, "Vzz_axis": "along c", "isotope": "191Ir", "quadrupole_coupling_size_MHz": 78.5, "highest_NQR_line_MHz": 39.3}, "Cu": {"Vzz_1e21_V_per_m2": -0.31, "asymmetry": 0.0, "isotope": "63Cu", "quadrupole_coupling_size_MHz": 1.66, "highest_NQR_line_MHz": 0.831}, "Al": {"Vzz_1e21_V_per_m2": -0.17, "asymmetry": 0.67, "isotope": "27Al", "quadrupole_coupling_size_MHz": 0.604, "highest_NQR_line_MHz": 0.169}}}, "structure": {"cell": {"a": 4.423, "c": 6.276}, "sites": [["Zr", "2g", 0, 0.5, 0.2487], ["Co", "1a", 0, 0, 0], ["Ir", "1b", 0.5, 0.5, 0], ["Ir", "1d", 0, 0, 0.5], ["Cu", "1c", 0.5, 0.5, 0.5], ["Al", "2g", 0, 0.5, 0.7536]], "relaxed_in": "r²SCAN", "starting_structure": "a calculated one from the Open Quantum Materials Database"}, "ground_state": {"method": "r²SCAN", "program": "dft", "energy_above_hull_meV_per_atom": 34, "magnetic_order": "antiferromagnetic"}, "notes_on_the_results": {"notes": ["At Ir1, a coarser mesh of k-points changes the gradient by 11%.", "By Löwdin's projections in the DFT code, Ir1's d orbitals hold 8.06 electrons, and dxy + dx²−y² − (dxz + dyz)/2 − dz² is −0.04, with z along the axis of Vzz; Ir2's d orbitals hold 8.09 electrons, and dxy + dx²−y² − (dxz + dyz)/2 − dz² is +0.04, with z along the axis of Vzz. These counts move charge from anions to cations, so they compare only between sites with like neighbours, and to about 0.03 electron. A positive imbalance makes Vzz more positive, but uneven p orbitals, which aren't counted, often outweigh it.", "The gradient at Ir1 and Ir2 is less sure than the known error says.", "At Zr, Co, Cu and Al, a coarser mesh of k-points may change the gradient by up to a quarter, or by 0.04 × 10²¹ V/m² where it is small.", "Where the asymmetry is near 1, Vzz's sign and axis say little."]}, "run_times": {"this_property": ["r²SCAN single point with electric field gradients (16 atoms, 700 k-points, spin-polarised): 6.8 min on 4 vCPUs (Intel Xeon).", "r²SCAN single point with electric field gradients on a coarser k-mesh as a check (16 atoms, 360 k-points, spin-polarised): 2.7 min on 4 vCPUs (Intel Xeon).", "r²SCAN single point (16 atoms, 360 k-points, spin-polarised): 37 s on 16 vCPUs (AMD EPYC).", "Together these used 48 vCPU-minutes."]}}